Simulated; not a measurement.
{"formula": "Ga2SbP", "space_group": "P-4m2", "property": "dielectric response", "method": {"name": "r²SCAN perturbation theory for the field, and r²SCAN+rVV10 finite displacements for the vibrations, at 0 K", "program": "dft", "known_error": "In our tests against measurements, in r²SCAN, electronic permittivities of main-group and closed-shell compounds were typically 4% too high (65 crystals), and static ones under 20 were 4% off (85, mostly measured at room temperature)."}, "notes": ["In our tests on crystals that have gaps under 1.5 eV and no Pb or Bi, the electronic permittivity was up to 40% off.", "The indices and the reflectance, at normal incidence, hold well below the gap and above the vibrations, and the polarisability is by Clausius and Mossotti's relation. A single permittivity is a mean over directions, and the single index and the reflectance follow from the mean electronic permittivity. The principal indices are listed lowest first, and the birefringence is their spread.", "Tensors have x along a and y in the plane of a and b, and a Born tensor is that of the atom at its site's listed position, with a row for each direction of the field.", "The listed frequencies are harmonic, at Γ and transverse, with each degenerate set given once. Stability away from Γ wasn't calculated.", "The static permittivity is for a cell that keeps its shape, so it leaves out any part from a piezoelectric strain.", "The values leave out spin–orbit coupling.", "The remaining notes are on the crystal's structure and ground state.", "With spin–orbit coupling a gap in r²SCAN+rVV10 is usually too narrow, so it needn't be nearer the real one than the gap without."], "caution": "Some of these results are doubtful; see the notes after them.", "values": {"static_permittivity": 14.2, "electronic_permittivity": 12.4, "ionic_permittivity": 1.84, "refractive_index": 3.52, "principal_refractive_indices": [3.508, 3.508, 3.551], "birefringence": 0.043, "reflectance_below_the_gap": 0.311, "electronic_polarisability_Å3_per_formula_unit": 18.2, "static_permittivity_tensor": [[14.3, 0, 0], [0, 14.3, 0], [0, 0, 14.2]], "electronic_permittivity_tensor": [[12.3, 0, 0], [0, 12.3, 0], [0, 0, 12.6]], "born_charges_e": [{"site": "Ga", "mean": 1.97, "tensor": [[2.05, 0, 0], [0, 1.88, 0], [0, 0, 1.99]]}, {"site": "Sb", "mean": -1.55, "tensor": [[-1.29, 0, 0], [0, -1.29, 0], [0, 0, -2.07]]}, {"site": "P", "mean": -2.39, "tensor": [[-2.64, 0, 0], [0, -2.64, 0], [0, 0, -1.91]]}], "infrared_active_frequencies_cm-1": [76, 215, 235, 321, 332], "permittivity_that_each_adds": [0.05, 0.21, 0.22, 1.04, 0.33], "other_optical_frequencies_cm-1": [228], "highest_polar_longitudinal_frequency_cm-1": 345}, "structure": {"cell": {"a": 4.075, "c": 5.787}, "sites": [["Ga", "2g", 0, 0.5, 0.2761], ["Sb", "1a", 0, 0, 0], ["P", "1c", 0.5, 0.5, 0.5]], "relaxed_in": "r²SCAN+rVV10", "starting_structure": "a calculated one from the Open Quantum Materials Database"}, "ground_state": {"method": "r²SCAN+rVV10", "program": "dft", "energy_above_hull_meV_per_atom": 77, "magnetic_order": "none"}, "notes_on_the_results": {"notes": ["The least direct gap is only 0.50 eV in r²SCAN+rVV10, whose gaps are usually too narrow, so the electronic permittivity and the figures that grow with it may be too large. In our tests r²SCAN's ε∞ was 7% above measurement in GaAs, but 29% in Cu₂O, whose band edge has d states.", "Of the 1.84 that the ions add to the mean permittivity, 1.04 comes from the vibration at 321 cm⁻¹ (kinetic energy 74% P and 25% Ga), 0.33 from that at 332 cm⁻¹ (81% P and 19% Ga) and 0.22 from that at 235 cm⁻¹ (61% Ga and 38% Sb). The lowest vibration that adds 0.1 or more is at 215 cm⁻¹ (58% Sb and 33% Ga), and adds 0.21. The polar vibrations' mean frequency, weighted by what each adds and taken over inverse squares, is 289 cm⁻¹. That leaves out those under 215 cm⁻¹, which together add only 0.05.", "The lowest optical vibration's kinetic energy is 65% Ga, 21% Sb and 14% P, and the highest one's 81% P and 19% Ga.", "The remaining notes are on the crystal's structure and ground state.", "In r²SCAN+rVV10, a gap as narrow as this crystal's is often half the real one, or less."]}, "run_times": {"this_property": ["r²SCAN+rVV10 finite-difference Γ-point phonons with their ground state (4 atoms, 392 k-points): 23 s on 16 vCPUs (AMD EPYC).", "r²SCAN DFPT permittivity and Born charges with their ground state (4 atoms, 392 k-points, further k-points of its own for the field's response): 72 s on 4 vCPUs (AMD EPYC).", "Together these used 11 vCPU-minutes."]}}